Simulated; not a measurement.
{"formula": "MnRhIr6", "space_group": "P4/mmm", "property": "magnetocrystalline anisotropy and orbital moments", "method": {"name": "r²SCAN with spin–orbit coupling, in the projected form, by second variation, summed by tetrahedra", "program": "dft", "known_error": "On 20 ferromagnetic metals in our tests, given their measured structures and orders, it had the measured easy direction for 16 and the anisotropy constant within a factor of two for 10, but another order can reverse its sign. r²SCAN has no unique form for spins that can tilt. On 60 random magnets with small cells, in the DFT code but with smearing, older PAW data and coarser k-meshes, the spin–orbit part in its multicollinear form, which we trust less, differed from the projected form's by a median of 21%, and had the other sign for 6. In the projected form, second variation came within 10% of self-consistent runs for 56 of the 58 of those that had both."}, "notes": ["In the calculated order, spins are parallel out to 5.41 Å, and opposed in 1/3 of the Mn–Mn pairs at 7.65 Å and in half at 8.56 Å. The real crystal's pattern can be another.", "With so heavy an element, second variation can be a third off a self-consistent result.", "The anisotropy is for 0 K, and includes the dipolar energy. We haven't tested the orbital moments against measurements.", "An element's sites are numbered as they come in the structure.", "The remaining notes are on the crystal's structure and ground state.", "r²SCAN can give a metal moments that are too large, or that the real one lacks, and can choose the wrong order."], "values": {"anisotropy_constant_MJ_per_m3": -8.33, "anisotropy_energy_meV_per_magnetic_atom": -5.8, "easy_plane_at_right_angles_to": "c", "direction_is_clear_of_the_k_point_error": true, "orbital_moments_μB": {"spins along c": {"Mn": 0.082, "Ir1": 0.123, "Ir3": 0.053}, "spins along a": {"Mn": 0.101, "Ir1": 0.085, "Ir3": 0.072}}}, "structure": {"cell": {"a": 3.826, "c": 7.654}, "sites": [["Mn", "1a", 0, 0, 0], ["Rh", "1b", 0, 0, 0.5], ["Ir", "1c", 0.5, 0.5, 0], ["Ir", "1d", 0.5, 0.5, 0.5], ["Ir", "4i", 0, 0.5, 0.2496]], "relaxed_in": "r²SCAN", "starting_structure": "a calculated one from the Alexandria database"}, "ground_state": {"method": "r²SCAN", "program": "dft", "energy_above_hull_meV_per_atom": 30, "magnetic_order": "antiferromagnetic"}, "notes_on_the_results": {"notes": ["Spin–orbit coupling is added to the collinear state by second variation. In r²SCAN the spin moments within atomic spheres are Mn ±3.40, Ir1 ±0.15, Ir3 ±0.18 μB.", "The spins lie in the plane at right angles to c. Along c they cost 5.83 meV per magnetic atom more, so K = −8.33 MJ/m³, to within about 0.52 from the k-points and how they are summed.", "In meV per magnetic atom, the energy along a less that along c is made of −5.04 from spin–orbit coupling in second variation with smearing, −0.73 from removing the smearing and −0.06 from the dipolar fields between the atoms (without a sample's shape). Half the change in each element's spin–orbit energy is Mn −0.07, Rh +1.13, Ir −5.38. That splits what two elements cause together equally between them, and would add up to the first part if second order were exact.", "Orbital moments are means over a site's atoms, projected on orthogonalised (Löwdin) atomic orbitals, in second variation, and positive where parallel to the atom's spin.", "The dipolar part is summed over the spin density of the run without spin–orbit coupling. It leaves out each atom's field on itself, taking an atom to be all the points that lie nearest to it.", "In its projected form, r²SCAN sees the spin density only along the direction that is being tested, so a tilt of the spins away from that direction has no exchange field.", "The finest k-mesh has 5,400 points. The directions' energies are summed on it by tetrahedra, which have no smearing but converge more slowly with the k-mesh. The density, the spin and orbital moments and the elements' shares have a Gaussian smearing of 0.1 eV. The PAW data and the cutoff, of 627 eV, are the defaults of the DFT code."]}, "run_times": {"this_property": ["r²SCAN single point (16 atoms, 200 k-points, spin-polarised): 33 s on 8 vCPUs (Intel Xeon).", "NumPy and SciPy, dipolar sum over the spin density: 8 s on 8 vCPUs (Intel Xeon).", "r²SCAN single point with force-theorem magnetic anisotropy, continued from the converged state, 2 runs (16 atoms, 200 k-points, spin-polarised): 5.7 min (1,600-point k-mesh for the non-self-consistent bands) and 10 min (5,400-point k-mesh for the non-self-consistent bands) on 8 vCPUs (Intel Xeon).", "Together these used 2.2 vCPU-hours."]}}